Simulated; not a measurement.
{"material": "amorphous SiO₂/largely crystalline HfO₂ with an oxide layer of 50% Ag and 50% Sr, at 10.9×10¹⁴ cations/cm²", "family": "thinner and thicker dipole layers between amorphous silica and largely crystalline hafnia", "design": {"dopant": "Ag", "codopant": "Sr", "share": 50, "cations": 12}, "added_cations_1e14_per_cm2": {"Ag": 5.44, "Sr": 5.44}, "method": "Learned potentials made this structure. NEP89 quenched the two films, and PET-MAD relaxed them, and then, with every mass set to 25 u, melted the middle of the stack at 5000 K, held it at 3200 K for 4.5 ps, cooled it to 1400 K in 9 ps and then to 100 K, and relaxed it. r²SCAN at 500 eV (PAW, Γ point, dipole correction) then relaxed it for up to 12 steps, towards 0.12 eV/Å. Atoms tagged 0 stayed where the potentials put them, and those tagged 2 moved as one body. The undoped stacks' and crystalline oxides' values were calculated beforehand in the DFT code, with the same PAW files. A threshold shift is the vacuum step of a blank, which is the same stack with a layer of HfO₂, less this stack's. The blank's layer has as many cations as this one. What HSE06 adds to the blank is taken from a blank with eight. No cell was tested for whether bonds still join the silica to the hafnia.", "check_against_measurements": "At this dose the method failed its check. With La, Al and Y, mean shifts from the blank were 0.37 V off, where predicting no shift gives 0.29, though the three came out in the measured order. From the stack with no layer, which wasn't the check's zero, they were 0.20 V off. The measured values were interpolated or scaled from other doses, and the other elements and quantities are unchecked at this one. No measured shift was compared for Ag. Measured with Sr alone, in other stacks: the most negative of five caps of unknown dose (Kirsch et al., Applied Physics Letters, 2008), whose shifts were 0.25 to 0.6 V in size (Sivasubramani et al., VLSI Symposium 2007).", "limits": "There is no silicon channel, gate metal or fixed charge, and the layer was put at the interface by hand. The potentials have no explicit long-range electrostatics. PET-MAD's energies favour large dipoles more than r²SCAN's do, so it probably exaggerates differences between layers. The slab's free faces can set its gap. The melt's height is fixed by an assumed volume for each oxide, which the added thickness mostly repeats.", "note": "This is one small glass. Its step scatters from glass to glass by 0.6 to 1.2 V, depending on the layer, so only the mean of many is a prediction. A state's shares are as the DFT code divides it among the atoms, and another division would give other shares.", "zero_of_the_shifts": "The blank only adds HfO₂ to HfO₂, which should shift nothing, yet its vacuum step lies 0.41 ± 0.05 V from that of the stack with no layer, for an unknown cause. So the zero of these shifts is unsure by about that much, and those from the blank were mostly more negative than the measured ones.", "threshold_shift_of_all_cells_V": {"mean": -1.502, "standard_error": 0.084, "cells": 121, "mean_from_the_stack_with_no_layer": -1.075}, "r2SCAN": {"vacuum_step_hafnia_less_silica_eV": -0.329, "slab_gap_eV": 1.592, "highest_filled_state_shares": {"O": 0.51, "Si": 0.0, "Hf": 0.02, "Ag": 0.47, "Sr": 0.01}, "lowest_empty_state_shares": {"O": 0.36, "Si": 0.01, "Hf": 0.02, "Ag": 0.6, "Sr": 0.01}, "threshold_shift_V": -1.922, "largest_force_left_eV_per_angstrom": 0.06, "dopants": {"Ag": {"effective_coordination_number": 1.94, "oxygen_bond_angstrom": 2.16, "share_of_its_oxygens_on_Si": 0.2, "share_of_its_oxygens_on_Hf": 0.8}, "Sr": {"effective_coordination_number": 5.69, "oxygen_bond_angstrom": 2.584, "share_of_its_oxygens_on_Si": 0.41, "share_of_its_oxygens_on_Hf": 0.67}}, "Si_O_Si_bridges": 44, "oxygens_on_one_Si": 8, "O_O_bonds": 0}, "structure_from_the_learned_potentials": {"cell_angstrom": [10.5, 10.5, 30.0], "elements": "O O O O O Si Si Si Si O Si Si O O O O O O O O Si Si O O Si Si O O O O Si O O Si Si O O Si O O Si Si Si Si O Si O O O O O O Si Si O O O Si O O O O O Si O O O O O Si O O Hf O Hf Hf Hf Hf O O O O O O O O O O O Hf O O O O O O O O O O O O O O Hf Hf Hf O O O O O Hf Hf Hf O O O O O Hf Hf Hf Hf Hf Hf O Hf O Hf Hf O O O O O Hf Hf O O Hf O O O Ag Ag Ag O O Sr Ag O Sr O O O O Ag Ag Sr Sr Sr O O Sr", "tags": "011010011110010011100101011000111100001111111011100001110000000000111001221111211121211221222121121212211212212121211212122122221122111121222112111111111111111111111", "positions_angstrom": [[1.5, 6.109, 8.675], [10.019, 2.193, 11.841], [0.632, 10.355, 11.452], [9.453, 1.032, 5.348], [10.212, 7.936, 12.272], [4.208, 8.184, 6.353], [9.647, 2.476, 6.143], [9.303, 5.354, 11.212], [0.782, 8.742, 11.427], [3.77, 9.862, 10.828], [7.098, 4.158, 9.6], [3.072, 6.487, 8.542], [7.533, 4.379, 8.044], [2.007, 2.988, 12.325], [8.498, 3.562, 5.729], [2.8, 2.696, 7.667], [2.368, 1.767, 9.986], [10.459, 3.582, 14.053], [4.884, 8.273, 12.466], [9.347, 2.106, 7.706], [7.524, 4.675, 6.458], [0.421, 3.334, 12.56], [7.769, 8.031, 7.787], [3.531, 4.121, 10.396], [6.704, 9.218, 7.816], [0.226, 7.042, 9.03], [6.414, 6.838, 13.823], [3.265, 4.152, 5.583], [8.193, 6.123, 6.073], [9.105, 8.671, 5.547], [3.042, 2.743, 11.105], [4.398, 2.14, 11.734], [9.159, 0.574, 9.861], [6.007, 1.995, 11.449], [9.963, 10.041, 5.859], [0.976, 9.902, 5.34], [5.645, 8.907, 6.632], [2.952, 1.328, 8.532], [6.144, 0.421, 10.991], [8.683, 0.039, 12.453], [4.874, 6.819, 13.287], [3.573, 9.261, 12.325], [9.71, 0.66, 11.406], [4.512, 5.383, 10.656], [9.583, 6.411, 9.993], [2.338, 2.895, 6.11], [6.749, 2.412, 12.795], [3.74, 6.652, 10.012], [6.005, 5.301, 10.019], [3.351, 7.867, 7.706], [0.69, 3.065, 5.978], [9.98, 10.101, 7.481], [4.397, 5.188, 6.221], [5.053, 10.292, 9.954], [5.897, 9.096, 9.242], [4.635, 5.581, 12.254], [5.934, 4.643, 6.018], [2.359, 10.478, 5.955], [3.961, 5.355, 7.789], [3.424, 9.337, 5.533], [2.252, 0.192, 7.587], [2.692, 1.472, 5.36], [4.458, 0.77, 8.795], [8.807, 7.499, 6.68], [10.143, 7.243, 7.543], [4.354, 6.725, 5.606], [0.802, 8.326, 9.836], [8.444, 4.21, 10.471], [6.404, 2.766, 10.053], [9.003, 0.622, 8.263], [7.481, 0.161, 7.833], [2.206, 8.366, 12.19], [3.945, 5.049, 24.231], [5.095, 3.298, 24.656], [5.603, 7.809, 19.323], [5.641, 2.389, 19.472], [8.891, 8.458, 20.65], [0.109, 0.026, 17.893], [10.345, 3.308, 24.66], [1.594, 10.316, 21.022], [5.101, 6.518, 17.899], [1.422, 3.432, 21.043], [2.653, 3.305, 24.607], [8.172, 5.029, 18.346], [5.415, 5.049, 22.842], [1.882, 9.492, 18.217], [5.847, 4.375, 19.139], [5.414, 8.551, 22.84], [10.341, 10.306, 24.655], [8.533, 1.619, 20.54], [7.9, 10.305, 24.606], [7.942, 8.555, 22.648], [5.416, 1.552, 22.837], [10.416, 8.603, 19.374], [2.65, 10.302, 24.603], [6.761, 0.763, 20.016], [7.572, 8.628, 19.227], [2.694, 1.557, 22.648], [6.903, 0.17, 15.749], [2.692, 8.556, 22.643], [0.248, 4.76, 11.712], [5.092, 10.301, 24.652], [5.09, 6.799, 24.655], [7.824, 3.983, 15.645], [8.126, 5.67, 14.599], [1.28, 10.307, 23.13], [2.091, 1.676, 20.409], [7.943, 5.053, 22.65], [10.341, 6.804, 24.656], [5.581, 9.371, 17.925], [7.898, 6.808, 24.606], [0.906, 5.174, 18.503], [6.534, 3.301, 23.13], [7.278, 0.065, 17.737], [1.284, 3.308, 23.132], [9.324, 3.621, 20.318], [6.554, 6.719, 20.867], [7.945, 1.557, 22.649], [8.892, 1.25, 18.522], [7.902, 3.305, 24.607], [0.376, 5.097, 20.381], [3.943, 8.55, 24.228], [9.193, 8.554, 24.234], [7.612, 4.98, 20.295], [6.53, 6.801, 23.131], [9.196, 5.054, 24.234], [2.649, 6.806, 24.599], [3.948, 1.551, 24.231], [9.228, 6.361, 20.497], [6.423, 4.789, 17.178], [6.531, 10.302, 23.13], [0.164, 8.556, 22.844], [3.863, 8.287, 19.984], [9.248, 10.381, 21.038], [1.353, 6.805, 20.982], [6.368, 2.064, 17.709], [9.197, 1.556, 24.235], [1.921, 8.584, 20.104], [0.166, 1.56, 22.844], [2.694, 5.051, 22.646], [1.278, 6.805, 23.127], [7.198, 6.456, 16.259], [3.446, 10.281, 13.57], [0.164, 5.055, 22.842], [3.585, 2.468, 16.295], [3.02, 5.696, 18.181], [5.069, 0.48, 14.824], [9.778, 6.427, 15.212], [0.405, 1.068, 16.213], [8.522, 1.648, 14.382], [1.995, 0.551, 14.991], [3.762, 1.835, 19.449], [9.307, 7.154, 17.525], [3.727, 6.896, 14.388], [4.81, 4.205, 16.12], [8.99, 9.586, 17.126], [6.869, 3.154, 21.027], [3.683, 10.45, 17.47], [5.517, 3.316, 14.323], [5.395, 7.993, 15.926], [9.952, 3.356, 17.482], [1.154, 6.449, 13.706], [0.859, 1.66, 18.927], [8.474, 5.886, 12.482], [7.759, 8.35, 12.062]]}, "structure_after_r2SCAN": {"cell_angstrom": [10.5, 10.5, 30.0], "elements": "O O O O O Si Si Si Si O Si Si O O O O O O O O Si Si O O Si Si O O O O Si O O Si Si O O Si O O Si Si Si Si O Si O O O O O O Si Si O O O Si O O O O O Si O O O O O Si O O Hf O Hf Hf Hf Hf O O O O O O O O O O O Hf O O O O O O O O O O O O O O Hf Hf Hf O O O O O Hf Hf Hf O O O O O Hf Hf Hf Hf Hf Hf O Hf O Hf Hf O O O O O Hf Hf O O Hf O O O Ag Ag Ag O O Sr Ag O Sr O O O O Ag Ag Sr Sr Sr O O Sr", "tags": "011010011110010011100101011000111100001111111011100001110000000000111001221111211121211221222121121212211212212121211212122122221122111121222112111111111111111111111", "positions_angstrom": [[1.5, 6.109, 8.675], [10.05, 2.128, 11.887], [0.651, 10.309, 11.471], [9.453, 1.032, 5.348], [10.222, 7.874, 12.266], [4.208, 8.184, 6.353], [9.647, 2.476, 6.143], [9.335, 5.272, 11.155], [0.78, 8.694, 11.425], [3.74, 9.791, 10.74], [7.105, 4.107, 9.585], [3.072, 6.487, 8.542], [7.533, 4.379, 8.044], [2.054, 2.949, 12.321], [8.498, 3.562, 5.729], [2.8, 2.696, 7.667], [2.351, 1.736, 9.983], [10.557, 3.556, 14.061], [4.894, 8.195, 12.344], [9.347, 2.106, 7.706], [7.524, 4.675, 6.458], [0.469, 3.285, 12.561], [7.769, 8.031, 7.787], [3.526, 4.075, 10.343], [6.704, 9.218, 7.816], [0.223, 7.029, 9.022], [6.454, 6.791, 13.677], [3.265, 4.152, 5.583], [8.193, 6.123, 6.073], [9.105, 8.671, 5.547], [3.061, 2.707, 11.083], [4.426, 2.105, 11.682], [9.196, 0.566, 9.851], [6.03, 1.946, 11.384], [9.963, 10.041, 5.859], [0.976, 9.902, 5.34], [5.645, 8.907, 6.632], [2.952, 1.328, 8.532], [6.132, 0.364, 10.963], [8.674, -0.029, 12.396], [4.901, 6.768, 13.21], [3.586, 9.179, 12.233], [9.732, 0.611, 11.4], [4.506, 5.329, 10.63], [9.594, 6.348, 9.956], [2.338, 2.895, 6.11], [6.807, 2.384, 12.696], [3.75, 6.619, 10.006], [6.014, 5.242, 10.03], [3.351, 7.867, 7.706], [0.69, 3.065, 5.978], [9.98, 10.101, 7.481], [4.397, 5.188, 6.221], [5.038, 10.253, 9.923], [5.886, 9.061, 9.219], [4.596, 5.502, 12.232], [5.934, 4.643, 6.018], [2.359, 10.478, 5.955], [3.961, 5.355, 7.789], [3.424, 9.337, 5.533], [2.252, 0.192, 7.587], [2.692, 1.472, 5.36], [4.458, 0.77, 8.795], [8.807, 7.499, 6.68], [10.143, 7.243, 7.543], [4.354, 6.725, 5.606], [0.761, 8.324, 9.822], [8.468, 4.123, 10.43], [6.413, 2.697, 9.971], [9.003, 0.622, 8.263], [7.481, 0.161, 7.833], [2.219, 8.291, 12.134], [4.128, 5.099, 23.914], [5.278, 3.348, 24.339], [5.754, 7.838, 19.095], [5.779, 2.415, 19.218], [9.085, 8.512, 20.385], [0.223, 0.039, 17.664], [10.528, 3.358, 24.343], [1.766, 10.362, 20.704], [5.238, 6.547, 17.679], [1.624, 3.488, 20.717], [2.836, 3.355, 24.29], [8.283, 4.998, 18.082], [5.598, 5.099, 22.525], [2.044, 9.53, 17.904], [5.935, 4.409, 18.934], [5.597, 8.601, 22.523], [10.524, 10.356, 24.338], [8.717, 1.69, 20.247], [8.082, 10.355, 24.288], [8.124, 8.605, 22.331], [5.599, 1.602, 22.52], [10.586, 8.661, 19.066], [2.833, 10.352, 24.286], [6.931, 0.8, 19.729], [7.722, 8.689, 19.013], [2.877, 1.607, 22.331], [6.96, 0.126, 15.557], [2.875, 8.606, 22.326], [0.271, 4.678, 11.667], [5.275, 10.351, 24.336], [5.272, 6.849, 24.338], [7.855, 3.953, 15.43], [8.208, 5.648, 14.48], [1.463, 10.357, 22.813], [2.241, 1.719, 20.098], [8.126, 5.103, 22.333], [10.524, 6.854, 24.339], [5.718, 9.401, 17.73], [8.081, 6.858, 24.289], [1.04, 5.204, 18.19], [6.716, 3.351, 22.813], [7.411, 0.082, 17.548], [1.466, 3.358, 22.815], [9.506, 3.673, 20.077], [6.721, 6.747, 20.592], [8.127, 1.607, 22.332], [9.032, 1.323, 18.218], [8.085, 3.355, 24.29], [0.55, 5.133, 20.082], [4.125, 8.6, 23.911], [9.376, 8.604, 23.916], [7.778, 5.013, 20.036], [6.712, 6.851, 22.814], [9.379, 5.104, 23.917], [2.831, 6.856, 24.282], [4.131, 1.601, 23.914], [9.395, 6.409, 20.148], [6.49, 4.791, 16.996], [6.714, 10.352, 22.813], [0.347, 8.606, 22.526], [4.036, 8.382, 19.728], [9.453, 10.447, 20.7], [1.519, 6.852, 20.656], [6.49, 2.126, 17.455], [9.379, 1.606, 23.918], [2.097, 8.626, 19.806], [0.349, 1.61, 22.527], [2.876, 5.101, 22.329], [1.461, 6.855, 22.81], [7.304, 6.475, 16.08], [3.506, 10.238, 13.436], [0.347, 5.105, 22.524], [3.594, 2.487, 16.105], [3.171, 5.658, 17.852], [5.148, 0.497, 14.616], [9.902, 6.304, 15.11], [0.458, 1.04, 15.933], [8.579, 1.575, 14.305], [2.049, 0.531, 14.766], [3.905, 1.836, 19.118], [9.431, 7.141, 17.35], [3.778, 6.897, 14.33], [4.819, 4.232, 15.986], [9.097, 9.61, 16.889], [7.056, 3.176, 20.726], [3.851, 10.52, 17.261], [5.566, 3.334, 14.204], [5.525, 8.057, 15.747], [10.128, 3.4, 17.103], [1.282, 6.374, 13.683], [1.008, 1.705, 18.618], [8.493, 5.822, 12.393], [7.77, 8.29, 11.982]]}, "run_times": ["melt and quench of 2 cells with the learned potential PET-MAD, 64 runs (165 atoms): 2,866 to 7,043 s each on 4 vCPUs (AMD EPYC, Intel Xeon).", "r²SCAN relaxation, 124 runs (165 atoms): 115 to 1,288 s each on 16 vCPUs (AMD EPYC, Intel Xeon).", "HSE06 single point, 4 runs (165 atoms): 513 to 999 s each on 16 vCPUs (AMD EPYC, Intel Xeon)."]}